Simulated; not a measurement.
{"formula": "Mg3CdTe4", "space_group": "P-43m", "property": "a dopant's or impurity's charge states, levels and formation energy", "of": {"defect": "In on Cd's site"}, "series": ["Guests on Cd's site in Mg3CdTe4 (P-43m)", "In on Cd's site in different crystals"], "results": {"r²SCAN+rVV10": {"method": {"name": "r²SCAN+rVV10 supercell at one k-point, searched from several starting structures in PBEsol, corrected for its size, and set against HSE06's band edges, with the energies of the states that are stable or nearly so from a larger supercell of 96 atoms", "program": "VASP 6.6.1 for the supercells and the alignment of the band edges, and our DFT code for the host's permittivities, gap in HSE06 and competing phases, with our own scripts for the search, the relaxations and the size correction", "known_error": "As it's run here, 16 levels of single donors were 0.12 eV from measured ones on average, or 39% of their mean depth. It gave no value for 4 more, which may be the harder ones. The tests of the method as it's run here weren't blind: the calculation, and our rules for which values count, were refined after results on those cases had been seen, though nothing was fitted to them. With earlier builds and no larger supercell, a blind test missed our pass mark on 20 donors, whose depths were 0.15 eV from measured ones on average (75% of the mean depth). Formation energies were checked only for 8 interstitial 3d metals in Si, and were 0.43 eV (16%) from measured ones on average, and mostly too low.", "formation_energies": "They are VASP's, all lowered by 0.01 eV, which is our DFT code's difference from it on single points at a charge of +1, each with its own elements. That is because VASP's PAW files here are lighter."}, "values": {"host_band_gap_in_HSE06_eV": 2.75, "stable_charges": null, "transition_levels": [{"charges": "+1/0", "above_valence_band_eV": null, "below_conduction_band_eV": null}, {"charges": "0/-1", "above_valence_band_eV": null, "below_conduction_band_eV": null}], "formation_energy_with_fermi_level_at_valence_band_top_eV": {"+1": -1.21, "0": null, "-1": 3.25}, "formation_energy_with_fermi_level_in_mid_gap_eV": null, "growth_for_these_energies": {"favours_the_defect": "most", "chemical_potentials_from_elements_at_0_K_eV": {"In": 0.0, "Cd": -0.16}, "in_equilibrium_with": ["solid InTe (structure by analogy)", "solid CdTe from the Materials Project"]}, "unpaired_electrons": {"+1": 0, "0": 1, "-1": 0}}, "bader_charges": {"method": "Bader's partition of r²SCAN+rVV10's density in our DFT code, on VASP's structures and spins, in units of e. They are usually much smaller than formal charges.", "by_the_cell's_charge": {"+1": {"guest": 0.89, "atom_that_it_replaces": 0.62, "nearest_neighbours": [{"element": "Te", "count": 4, "mean_charge": -1.24, "in_the_perfect_crystal": -1.36}]}, "−1": {"guest": 0.3, "atom_that_it_replaces": 0.62, "nearest_neighbours": [{"element": "Mg", "count": 3, "mean_charge": 1.6, "in_the_perfect_crystal": 1.6}, {"element": "Te", "count": 3, "mean_charge": -1.43, "in_the_perfect_crystal": -1.36}]}}}, "second_code": {"method": "Our DFT code repeated the stable states in r²SCAN+rVV10 as single points on VASP's structures and spins, with its own PAW files and its own energies of the elements. It then searched each for a lower electronic state, with the spin free and the atoms held. The structures, the band edges, any change in a larger supercell and any hydrogen-like estimate are taken from the first calculation, so those aren't checked. For a localised carrier only the closed shell at its structure was repeated, since its energy is taken from that.", "search_by_charge": {"+1": "It found no state more than 0.05 eV lower.", "−1": "It found no state more than 0.05 eV lower."}}}, "HSE06": {"method": {"name": "HSE06 supercell at one k-point, with the atoms relaxed from where r²SCAN+rVV10 left them after a search in PBEsol, and corrected for its size, with r²SCAN+rVV10's changes of energy in a larger supercell of 96 atoms", "program": "Our DFT code, after the semilocal runs in VASP 6.6.1, with our own scripts for the search, the relaxations and the size correction", "known_error": "As it's run here, 19 levels of single donors were 0.10 eV from measured ones on average, or 32% of their mean depth. It gave no value for 1 more, which may be the harder ones. The tests of the method as it's run here weren't blind: the calculation, and our rules for which values count, were refined after results on those cases had been seen, though nothing was fitted to them. With an earlier build of VASP, no larger supercell and the atoms held, a blind test missed our pass mark on 20 donors, whose depths were 0.13 eV from measured ones on average (59% of the mean depth)."}, "values": {"host_band_gap_eV": 2.75, "stable_charges": [1, 0, -1], "transition_levels": [{"charges": "+1/0", "above_valence_band_eV": 2.2, "below_conduction_band_eV": 0.56}, {"charges": "0/-1", "above_valence_band_eV": 2.27, "below_conduction_band_eV": 0.48}], "capture_of_a_carrier": {"charge_before": 0, "captures": "hole", "zero_phonon_line_eV": 2.2, "relaxation_energy_eV": 0.5, "mean_phonon_energy_meV": 18, "huang_rhys_factor": 27.2, "classical_barrier_to_nonradiative_capture_eV": 1.46, "emission_peak_if_radiative_eV": 1.7, "emission_width_at_300_K_eV": 0.38}}}, "DD-RSH-CAM": {"method": {"name": "DD-RSH-CAM supercell at one k-point, with the atoms relaxed from where r²SCAN+rVV10 left them after a search in PBEsol, and corrected for its size, with r²SCAN+rVV10's changes of energy in a larger supercell of 96 atoms", "program": "Our DFT code, after the semilocal runs in VASP 6.6.1, with our own scripts for the search, the relaxations and the size correction", "known_error": "As it's run here, 20 levels of single donors were 0.15 eV from measured ones on average, or 50% of their mean depth, and mostly too deep. The tests of the method as it's run here weren't blind: the calculation, and our rules for which values count, were refined after results on those cases had been seen, though nothing was fitted to them. With an earlier build of VASP, no larger supercell and the atoms held, a blind test missed our pass mark on 17 donors, whose depths were 0.19 eV from measured ones on average (79% of the mean depth)."}, "values": {"host_band_gap_eV": 3.36, "stable_charges": [1, 0, -1], "transition_levels": [{"charges": "+1/0", "above_valence_band_eV": 2.59, "below_conduction_band_eV": 0.77}, {"charges": "0/-1", "above_valence_band_eV": 2.64, "below_conduction_band_eV": 0.71}]}}}, "formation_energy_from_the_elements_in_mid_gap": {"about": "The guest comes from its element at 0 K, and any atom that it replaces returns to its own, so no compound limits their chemical potentials. The Fermi level is in the middle of HSE06's gap, and each method has its own lowest charge there. The elements have r²SCAN's structures and magnetic orders in each method, but for weak moments and moves worth under 0.05 eV, and any change that r²SCAN found in a larger supercell is added in each. Unless it's noted otherwise, the r²SCAN and rev-vdW-DF2 values are VASP's, shifted by our DFT code's difference from it on single points in r²SCAN. The HSE06 value comes from the same code and supercells as its levels, with no dispersion forces. The rev-vdW-DF2 value comes from single points in VASP on r²SCAN's structures and spins, at each charge within 0.5 eV of the lowest in r²SCAN. HSE06's and rev-vdW-DF2's formation energies haven't been checked against measurements.", "r²SCAN+rVV10": {"no_value": "It isn't settled in this method."}, "HSE06": {"program": "our DFT code", "charge": 1, "energy_eV": 0.42, "by_charge_with_fermi_level_at_valence_band_top_eV": {"+1": -0.95, "0": 1.25, "−1": 3.52}}, "rev-vdW-DF2": {"no_value": "It isn't settled in this method."}}, "explaining_quantities": {"about": "These are for the first supercell, and the charges that came out stable, except those whose energy is only an estimate. Each functional relaxes from the last one's structure, and stops once it's predicted to gain under 8 meV more (16 in r²SCAN, after its first step), so distances may be a few hundredths of an Å off its own minimum, or still the last one's. One k-point can split bonds that should be equal, by as much as 6% for a soft centre in a narrow gap, and so a splitting of that size doesn't show a real distortion. A guest's move off its site may be false too. Orbitals are Kohn–Sham ones at the supercell's one k-point, which misses the band edges, and count from that functional's own valence-band top with no correction for the cell's charge, so they aren't transition levels. The nearest atoms needn't all be bonded.", "host_band_edges_on_r²SCAN+rVV10's_structure_with_the_mean_potentials_aligned": {"r²SCAN+rVV10": {"valence_band_top_eV": 0.0, "conduction_band_bottom_eV": 2.4}, "HSE06": {"valence_band_top_eV": -0.29, "conduction_band_bottom_eV": 2.46}}, "host_static_permittivity_in_r²SCAN_principal_values": [7.9, 7.9, 7.9], "r²SCAN+rVV10": {"moments_and_shares": "within VASP's atomic spheres", "nearest_atoms_of_the_replaced_atom_Å": {"Te": [2.83, 2.83, 2.83, 2.83]}, "by_charge": {"+1": {"is_settled": false, "nearest_atoms_Å": {"Te": [2.8, 2.8, 2.8, 2.8]}, "guest_off_its_site_Å": 0.0, "largest_move_of_a_host_atom_Å": 0.05, "the_cell's_moment_μB": 0, "highest_filled_orbital": {"eV": -0.34, "percent_on_the_guest": 0}, "lowest_empty_orbital": {"eV": 2.31, "percent_on_the_guest": 40}}, "0": {"is_settled": false, "nearest_atoms_Å": {"Te": [2.97, 2.97, 2.98, 2.99]}, "guest_off_its_site_Å": 0.02, "largest_move_of_a_host_atom_Å": 0.17, "percent_of_the_trapped_carrier_on_the_guest": 37}, "-1": {"is_settled": false, "nearest_atoms_Å": {"Te": [3.0, 3.0, 3.03], "Mg": [3.22, 3.25, 3.25]}, "guest_off_its_site_Å": 1.87, "largest_move_of_a_host_atom_Å": 0.32, "the_cell's_moment_μB": 0, "highest_filled_orbital": {"eV": 1.19, "percent_on_the_guest": 37}, "lowest_empty_orbital": {"eV": 3.22, "percent_on_the_guest": 5}}}}, "HSE06": {"moments_and_shares": "Hirshfeld's and Voronoi's, in our DFT code", "nearest_atoms_of_the_replaced_atom_Å": {"Te": [2.83, 2.83, 2.83, 2.83]}, "by_charge": {"+1": {"no_atom_moved_in_this_functional": true, "nearest_atoms_Å": {"Te": [2.8, 2.8, 2.8, 2.8]}, "guest_off_its_site_Å": 0.0, "largest_move_of_a_host_atom_Å": 0.05, "the_cell's_moment_μB": 0, "highest_filled_orbital": {"eV": -0.36, "percent_on_the_guest": 0}, "lowest_empty_orbital": {"eV": 2.77, "percent_on_the_guest": 25}}, "0": {"no_atom_moved_in_this_functional": true, "nearest_atoms_Å": {"Te": [2.98, 2.98, 2.98, 2.98]}, "guest_off_its_site_Å": 0.0, "largest_move_of_a_host_atom_Å": 0.15, "the_cell's_moment_μB": 1, "moment_on_the_guest_μB": 0.27, "highest_filled_orbital": {"eV": 1.99, "percent_on_the_guest": 27}, "lowest_empty_orbital": {"eV": 2.69, "percent_on_the_guest": 28}}, "-1": {"no_atom_moved_in_this_functional": true, "nearest_atoms_Å": {"Te": [3.0, 3.0, 3.03], "Mg": [3.22, 3.25, 3.25]}, "guest_off_its_site_Å": 1.87, "largest_move_of_a_host_atom_Å": 0.32, "the_cell's_moment_μB": 0, "highest_filled_orbital": {"eV": 1.28, "percent_on_the_guest": 28}, "lowest_empty_orbital": {"eV": 3.66, "percent_on_the_guest": 6}}}}, "DD-RSH-CAM": {"moments_and_shares": "Hirshfeld's and Voronoi's, in our DFT code", "nearest_atoms_of_the_replaced_atom_Å": {"Te": [2.84, 2.84, 2.84, 2.84]}, "by_charge": {"+1": {"no_atom_moved_in_this_functional": true, "nearest_atoms_Å": {"Te": [2.81, 2.81, 2.81, 2.81]}, "guest_off_its_site_Å": 0.0, "largest_move_of_a_host_atom_Å": 0.05, "the_cell's_moment_μB": 0, "highest_filled_orbital": {"eV": -0.37, "percent_on_the_guest": 0}, "lowest_empty_orbital": {"eV": 3.36, "percent_on_the_guest": 26}}, "0": {"no_atom_moved_in_this_functional": true, "nearest_atoms_Å": {"Te": [2.98, 2.98, 2.98, 2.99]}, "guest_off_its_site_Å": 0.02, "largest_move_of_a_host_atom_Å": 0.17, "the_cell's_moment_μB": 1, "moment_on_the_guest_μB": 0.28, "highest_filled_orbital": {"eV": 2.11, "percent_on_the_guest": 28}, "lowest_empty_orbital": {"eV": 3.29, "percent_on_the_guest": 29}}, "-1": {"no_atom_moved_in_this_functional": true, "nearest_atoms_Å": {"Te": [3.0, 3.01, 3.03], "Mg": [3.21, 3.25, 3.25]}, "guest_off_its_site_Å": 1.87, "largest_move_of_a_host_atom_Å": 0.32, "the_cell's_moment_μB": 0, "highest_filled_orbital": {"eV": 1.39, "percent_on_the_guest": 29}, "lowest_empty_orbital": {"eV": 4.29, "percent_on_the_guest": 7}}}}}, "structure": {"host": {"relaxed_in": "r²SCAN+rVV10", "relaxed_by": "our DFT code", "cell": {"a": 6.458}, "sites": [["Mg", "3c", 0, 0.5, 0.5], ["Cd", "1a", 0, 0, 0], ["Te", "4e", 0.2529, 0.2529, 0.2529]], "starting_structure": "an ordered model of a disordered alloy, made by putting other elements into a structure from the Materials Project or the Crystallography Open Database and relaxing it with the learned potential PET-OMat"}, "defect_in_r²SCAN+rVV10": {"supercell_vectors_Å": [[6.458, -6.458, 6.458], [6.458, -6.458, -6.458], [6.458, 12.917, 0.0]], "the_16_nearest_atoms_from_the_guest_by_charge_Å": {"+1, not settled": [["Te", -1.62, -1.61, 1.62], ["Te", -1.62, 1.62, -1.61], ["Te", 1.62, -1.62, -1.61], ["Te", 1.62, 1.62, 1.62], ["Mg", -0.04, -3.24, -3.24], ["Mg", 3.25, 0.04, -3.24], ["Mg", -3.25, -0.04, -3.24], ["Mg", 0.04, 3.25, -3.24], ["Mg", 0.02, -3.25, 3.24], ["Mg", 3.25, -0.03, 3.24], ["Mg", 3.25, -3.25, 0.04], ["Mg", -0.03, 3.26, 3.24], ["Mg", -3.25, -3.25, -0.03], ["Mg", -3.26, 0.03, 3.25], ["Mg", -3.25, 3.25, 0.04], ["Mg", 3.26, 3.25, -0.03]], "0, not settled": [["Te", 1.71, -1.7, -1.74], ["Te", -1.7, 1.72, -1.73], ["Te", 1.72, 1.74, 1.7], ["Te", -1.73, -1.72, 1.72], ["Mg", 3.26, -3.23, -0.02], ["Mg", 3.26, 0.02, 3.24], ["Mg", 0.0, -3.25, 3.26], ["Mg", -3.25, 3.25, -0.02], ["Mg", 0.0, 3.27, 3.24], ["Mg", 0.0, -3.25, -3.27], ["Mg", -3.26, 0.02, 3.26], ["Mg", -3.27, -3.25, -0.01], ["Mg", -3.25, 0.02, -3.27], ["Mg", 3.26, 0.02, -3.27], ["Mg", 3.26, 3.28, -0.01], ["Mg", 0.01, 3.28, -3.27]], "-1, not settled": [["Te", 0.58, -2.88, -0.62], ["Te", -2.88, 0.57, -0.6], ["Te", 0.6, 0.59, 2.91], ["Mg", 2.12, 2.13, 1.14], ["Mg", 2.14, -1.15, -2.16], ["Mg", -1.17, 2.14, -2.15], ["Te", 0.54, 3.75, -0.56], ["Te", 3.75, 0.56, -0.57], ["Te", 0.52, 0.54, -3.76], ["Te", -2.53, -2.53, 2.54], ["Mg", 2.13, -4.34, 1.1], ["Mg", -4.35, 2.13, 1.12], ["Mg", -1.1, 2.16, 4.38], ["Mg", -1.12, -4.37, -2.18], ["Mg", 2.15, -1.12, 4.39], ["Mg", -4.38, -1.11, -2.17]]}}}, "notes": {"on all the methods": ["Charges from +1 to −1 were calculated, in a supercell of 48 atoms whose images lie 11.2 Å apart. There, at one mean-value k-point, away from Γ, VASP relaxed 34 defect structures with PBEsol, and then, with r²SCAN+rVV10, the best at each charge that the defect held. A relaxation stops, often at its first step in the second functional, once it is predicted to gain under 4 meV more in the first or 8 meV in the second (16 after its first step), and that gain is counted. One that runs out of steps may have up to 50 meV left. The size correction (after Kumagai and Oba) uses a static permittivity of 7.9. Of the structures in PBEsol, 20 began from random distortions, at charges of +1, 0 and −1. Where PBEsol left other forms near the best there, the lowest few were relaxed in r²SCAN+rVV10 too. Last, three in PBEsol began from the best structure of a nearby charge. That stage found no clearly lower state that is counted.", "Only the nearest neighbours are listed, so longer bonds may be left out.", "Every value leaves out spin–orbit coupling, which in r²SCAN+rVV10 narrows the host's gap by 0.26 eV (11%).", "The host was relaxed with its symmetry kept. On a coarser k-mesh that both codes took, VASP's gap with the supercell's PAW files differs from our DFT code's in HSE06 by −0.081 eV (−3.0%), and in DD-RSH-CAM by −0.085 eV (−2.5%). The conduction-band bottom is set by our DFT code's gap, so depths below it from VASP's cells would change by as much against VASP's own.", "DD-RSH-CAM's share of exact exchange comes from the electronic permittivity in r²SCAN, and wasn't made self-consistent. Fitted to the screening in the random-phase approximation on r²SCAN's bands, its inverse range is 1.11 Å⁻¹.", "The search can still miss a lower structure. In 91 settled defects of a random sample, twelve further random starting structures at each charge that they held lowered the least energy at some Fermi level by over 0.1 eV in 11, in r²SCAN's first supercell. The median of those falls was 0.4 eV (17% of the gap), and the largest 1.9 eV. Counting unstable charges too, 27 of 424 states fell by over 0.1 eV. This record's values include no such further random structures.", "To scale any error here, 0.1 eV is 3.6% of this crystal's gap in HSE06. The tests and other runs of ours that the methods' notes cite mostly used earlier builds of the programs."], "on r²SCAN+rVV10": ["Aligned by the mean electrostatic potential, HSE06's valence-band top lies 0.29 eV below r²SCAN+rVV10's, and its conduction-band bottom 0.06 eV above r²SCAN+rVV10's, whose gap is 2.40 eV with the supercell's settings. Unless it is said below, a deep level stays put while those edges move, so its depth changes by that edge's shift.", "With r²SCAN+rVV10, VASP also relaxed the states that are stable or nearly so in a larger supercell, of 96 atoms whose images lie 15.8 Å apart, and corrected them likewise. That changed their energies by 0.00 eV at +1, −0.03 eV at 0 with the electron trapped and −0.04 eV at −1. The results include those changes, while the structures and the relaxation that follows a capture are the first cell's. Any other charge takes the change of the nearest one that was repeated without a trapped carrier. Counting from the valence-band top, the first cell alone gave (+1/0) at 1.88 eV; (0/−1) unsettled at 2.62 eV. Not all of that is settled.", "The charges' crossing (+1/−1) lies 2.23 eV above the valence-band top.", "At a charge of +1, it has 4 Te at 2.80 Å, where Cd had 4 Te at 2.83 Å. At a charge of −1, it has 3 Te at 3.01 Å and 3 Mg at 3.22 to 3.25 Å, where Cd had 4 Te at 2.83 Å (of which 1 Te is now 4.39 Å away), and lies 1.9 Å off the site. At a charge of 0 the defect has the localised electron. 37% of its orbital is on one In, with 50% in all on four Te nearby. The In's 4 bonds to Te, of 2.80 Å, lengthen by 0.18 Å.", "These energies put the crystal 1 meV per atom above its competing phases of other formulas, which is within the functional's error, so it is taken as level with them, which narrows the chemical potentials' range or fixes them.", "The following capture's numbers are only for information, and aren't settled, since the energy of one of its two charges isn't. At a charge of 0 the defect can capture a hole from the valence-band top, which frees 1.85 eV. The atoms then move, by 4.6 amu^½ Å in mass-weighted distance, and give 0.46 eV to phonons, so the emission peaks at 1.39 eV. Of that relaxation, 0.08 eV is the correction for the cell's size, mostly for the ions' polarisation beyond it. The motion and its forces are only those within the cell. By the forces that set off that motion, the phonons' mean energy is 19 meV, and so the Huang–Rhys factor is 24. That makes the band 0.22 eV wide at half its height in the cold, and 0.37 eV at 300 K. The two states' parabolas cross 1.1 eV up, which is the classical barrier to capture without light. Any error in HSE06's gap passes into these energies.", "At a charge of 0 the electron is loosely trapped. In our tests such ones came out up to 1.1 eV deeper than in HSE06, so that charge's energy and levels aren't settled. That charge may be the lowest in mid-gap, so the energy there isn't settled.", "These numbers aren't settled, and are only for information. The charges that came out stable are +1, 0 and −1. With the Fermi level at the valence-band top, the formation energy came out at 0.63 eV at a charge of 0. A localised carrier's energy is from an orbital of the distorted cell without it, and moves with its band edge from r²SCAN to HSE06. Counted from the valence-band top, the runs put the level (+1/0) at 1.85 eV and the level (0/−1) at 2.62 eV. In mid-gap the formation energy came out at 0.16 eV.", "With the Fermi level less than 1.21 eV above the valence-band top its energy is below zero, so it would form until it had pushed the Fermi level back.", "HSE06 often makes so wide a gap too narrow, by a few tenths of an eV or, in the widest, by over 2 eV, so levels may lie further from one edge or both than is given, and one just inside the true gap may be missed. The edges' error also passes into the formation energies of charged states, and of those with a shallow or localised carrier.", "The chemical potentials rest on energies at 0 K in r²SCAN+rVV10, by our DFT code, of the elements, the host and any competing phases, each relaxed within its symmetry and searched for lower magnetic states in small cells. Those phases were picked from lists of known and predicted crystals by earlier calculations and learned potentials' estimates, so one may have been missed. Unmeasured cells that seem to be only the host with a little of the guest weren't counted.", "The formation energy depends only on the difference between the two chemical potentials, and other pairs may give the same."], "on HSE06": ["Our DFT code then relaxed the perfect cell and four of the defect's structures in HSE06, on the same lattice but without dispersion forces. The perfect cell's atoms hardly moved. The valence-band top and the gap of 2.75 eV are HSE06's by our DFT code for the crystal's own cell, whose atoms were relaxed likewise, but on a k-mesh and with its symmetry kept. That hardly changed the gap.", "At each structure's end our DFT code searched for a lower electronic state, with the net spin free. The atoms were held in that search, so it can miss a state that is lower only once they have moved. For the states that count it found none more than 0.03 eV lower.", "With r²SCAN+rVV10, VASP also relaxed the states that are stable or nearly so in a larger supercell, of 96 atoms whose images lie 15.8 Å apart, and corrected them likewise. That changed their energies by 0.00 eV at +1, −0.03 eV at 0 and −0.04 eV at −1. HSE06 wasn't run in that cell, and its energies at those charges are given the same changes. Any other charge takes the change of the nearest one that was repeated without a trapped carrier. Where its own electron is spread and not trapped, that state takes the change of the one without it.", "As the Fermi level rises through the gap, the defect's charge goes from +1 to 0, then −1. (+1/0) lies 2.20 eV above the valence-band top and 0.56 eV below the conduction-band bottom. (0/−1) lies 2.27 eV above the valence-band top and 0.48 eV below the conduction-band bottom.", "Counting from the valence-band top, the study from r²SCAN+rVV10's energies, in the same gap, has (+1/0) at 1.85 eV; (0/−1) unsettled at 2.62 eV. That study's energy at a charge of 0 isn't plain r²SCAN's, whose self-interaction tends to spread a carrier. The trapped electron's energy is taken from its orbital, as calculated in the same structure without that carrier. Not all of that study's levels are settled.", "At a charge of +1, it has 4 Te at 2.80 Å, where Cd had 4 Te at 2.83 Å. At a charge of 0, with one unpaired electron and 80% of the atoms' spin on one In and four Te, it has 4 Te at 2.98 Å, where Cd had 4 Te at 2.83 Å. At a charge of −1, it has 3 Te at 3.01 Å and 3 Mg at 3.22 to 3.25 Å, where Cd had 4 Te at 2.83 Å (of which 1 Te is now 4.39 Å away), and lies 1.9 Å off the site.", "The defect's own relaxation in HSE06 gained 0.00 eV at +1, 0.00 eV at 0 and 0.00 eV at −1. With self-interaction taken out, the study in r²SCAN traps an electron 0.91 eV from the conduction-band bottom, at a charge of 0. Methods can differ by half an eV or more on such a carrier, even on one structure.", "At a charge of 0 the defect can capture a hole from the valence-band top, which frees 2.20 eV. The atoms then move, by 4.5 amu^½ Å in mass-weighted distance, and give 0.50 eV to phonons, so the emission peaks at 1.70 eV. Of that relaxation, 0.08 eV is the correction for the cell's size, mostly for the ions' polarisation beyond it. The motion and its forces are only those within the cell. By the forces that set off that motion, the phonons' mean energy is 18 meV, and so the Huang–Rhys factor is 27. That makes the band 0.22 eV wide at half its height in the cold, and 0.38 eV at 300 K. The two states' parabolas cross 1.5 eV up, which is the classical barrier to capture without light. Any error in HSE06's gap passes into these energies. Stiff modes rule the phonons' mean energy, so the Huang–Rhys factor is a lower bound. This hybrid's light, as it's calculated here, wasn't checked against measurement.", "The charge 0 is stable by only 0.03 eV, which is within this method's error, so it may not be stable at all. HSE06 often makes so wide a gap too narrow, by a few tenths of an eV or, in the widest, by over 2 eV, so levels may lie further from one edge or both than is given, and one just inside the true gap may be missed."], "on DD-RSH-CAM": ["Our DFT code then relaxed the perfect cell and four of the defect's structures in DD-RSH-CAM, on the same lattice but without dispersion forces. The perfect cell's atoms moved by up to 0.01 Å, which gained 0.00 eV, and the defect's structures were given the same moves beforehand. The valence-band top and the gap of 3.36 eV are DD-RSH-CAM's by our DFT code for the crystal's own cell, whose atoms were relaxed likewise, but on a k-mesh and with its symmetry kept. That narrowed the gap by 0.01 eV. DD-RSH-CAM's share of exact exchange falls from 100% at short range to 18% at long range, which is the inverse of the crystal's electronic permittivity, and is half way between at 0.4 Å.", "At each structure's end our DFT code searched for a lower electronic state, with the net spin free. The atoms were held in that search, so it can miss a state that is lower only once they have moved. For the states that count it found none more than 0.03 eV lower.", "With r²SCAN+rVV10, VASP also relaxed the states that are stable or nearly so in a larger supercell, of 96 atoms whose images lie 15.8 Å apart, and corrected them likewise. That changed their energies by 0.00 eV at +1, −0.03 eV at 0 and −0.04 eV at −1. DD-RSH-CAM wasn't run in that cell, and its energies at those charges are given the same changes. Any other charge takes the change of the nearest one that was repeated without a trapped carrier. Where its own electron is spread and not trapped, that state takes the change of the one without it.", "Counting from the valence-band top, the study from r²SCAN+rVV10's energies, in HSE06's gap of 2.8 eV, has (+1/0) at 1.85 eV; (0/−1) unsettled at 2.62 eV. That puts (+1/0) 0.91 eV below HSE06's conduction-band bottom. That study's energy at a charge of 0 isn't plain r²SCAN's, whose self-interaction tends to spread a carrier. The trapped electron's energy is taken from its orbital, as calculated in the same structure without that carrier. Not all of that study's levels are settled.", "At a charge of +1, it has 4 Te at 2.81 Å, where Cd had 4 Te at 2.84 Å. At a charge of 0, with one unpaired electron and 81% of the atoms' spin on one In and four Te, it has 4 Te at 2.98 Å, where Cd had 4 Te at 2.84 Å. At a charge of −1, it has 3 Te at 3.00 to 3.03 Å and 3 Mg at 3.21 to 3.25 Å, where Cd had 4 Te at 2.84 Å (of which 1 Te is now 4.40 Å away), and lies 1.9 Å off the site.", "The defect's own relaxation in DD-RSH-CAM gained 0.00 eV at +1, 0.00 eV at 0 and 0.00 eV at −1. With self-interaction taken out, the study in r²SCAN traps an electron 0.91 eV from the conduction-band bottom, at a charge of 0. Methods can differ by half an eV or more on such a carrier, even on one structure.", "Of that relaxation, 0.09 eV is the correction for the cell's size, mostly for the ions' polarisation beyond it. The motion and its forces are only those within the cell. By the forces that set off that motion, the phonons' mean energy is 18 meV, and so the Huang–Rhys factor is 30. That makes the band 0.24 eV wide at half its height in the cold, and 0.40 eV at 300 K. The two states' parabolas cross 1.9 eV up, which is the classical barrier to capture without light. Any error in DD-RSH-CAM's gap passes into these energies. Stiff modes rule the phonons' mean energy, so the Huang–Rhys factor is a lower bound. This hybrid's light, as it's calculated here, wasn't checked against measurement.", "The charge 0 is stable by only 0.03 eV, which is within this method's error, so it may not be stable at all."]}, "run_times": ["HSE06 single point, with a search for lower states, in our DFT code, 2 runs (48 atoms): 160 to 260 s each on 8 vCPUs (AMD EPYC, Intel Xeon).", "HSE06 relaxation, with a search for lower states, in our DFT code, 5 runs (48 atoms): 78 to 377 s each on 8 vCPUs (AMD EPYC, Intel Xeon).", "HSE06 band edges of the host in our DFT code (8 atoms): 6 s on 16 vCPUs (AMD EPYC).", "HSE06 relaxation of the host's own cell in our DFT code (8 atoms): 12 s on 8 vCPUs (Intel Xeon).", "HSE06 band edges of the host in our DFT code (8 atoms): 13 s on 8 vCPUs (Intel Xeon).", "DD-RSH-CAM single point, with a search for lower states, in our DFT code, 2 runs (48 atoms): 149 to 216 s each on 8 vCPUs (AMD EPYC, Intel Xeon).", "DD-RSH-CAM relaxation, with a search for lower states, in our DFT code, 5 runs (48 atoms): 153 to 1,649 s each on 8 vCPUs (AMD EPYC, Intel Xeon).", "DD-RSH-CAM band edges of the host in our DFT code (8 atoms): 9 s on 16 vCPUs (AMD EPYC).", "DD-RSH-CAM relaxation of the host's own cell in our DFT code (8 atoms): 51 s on 8 vCPUs (Intel Xeon).", "DD-RSH-CAM band edges of the host in our DFT code (8 atoms): 52 s on 8 vCPUs (Intel Xeon).", "HSE06 single point of a reference in our DFT code, 2 runs (1 to 2 atoms): 15 to 17 s each on 8 vCPUs (AMD EPYC).", "r²SCAN+rVV10 single point, with a search for lower states, in our DFT code, 4 runs (48 atoms): 65 to 129 s each on 8 vCPUs (Intel Xeon).", "r²SCAN+rVV10 single point of a reference in our DFT code, 2 runs (1 to 2 atoms): 3 to 4 s each on 8 vCPUs (AMD EPYC)."]}